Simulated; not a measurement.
{"formula": "Sr2Cu2Sn", "space_group": "Immm", "property": "Bader charges", "method": {"name": "r²SCAN, with Bader's analysis of the density", "program": "our DFT code", "known_error": "In our tests on over 100 crystals, our DFT code's and VASP's mean charges of an element differed by 0.01 e in the median, and by about 0.3 e at most, in perchlorates, where our DFT code's match a calculation with all the electrons."}, "notes": ["A Bader charge is not an oxidation state: in a salt it's usually smaller, and in an alloy it also counts how the atoms share the space.", "Our own script averages the atoms' charges, and gives any maximum of the density on a bond between two like atoms of a non-metal or metalloid to those atoms.", "Electrons between the atoms, as in an electride, count as an atom's unless the density has a maximum there.", "The values leave out spin–orbit coupling."], "values": {"mean_charges_e": {"Sr": 1.29, "Cu": -0.67, "Sn": -1.23}, "mean_basin_volumes_Å3": {"Sr": 20.4, "Cu": 22.9, "Sn": 37.6}}, "structure": {"cell": {"a": 4.59, "b": 5.828, "c": 9.293}, "sites": [["Sr", "4i", 0, 0, 0.2989], ["Cu", "4g", 0, 0.2821, 0], ["Sn", "2b", 0, 0.5, 0.5]], "relaxed_in": "r²SCAN", "starting_structure": "a calculated one from the Alexandria database"}, "ground_state": {"method": "r²SCAN", "program": "our DFT code", "energy_above_hull_meV_per_atom": 123, "magnetic_order": "none"}, "run_times": {"this_property": ["Our DFT code, r²SCAN single point with Bader charges (5 atoms, 784 k-points): 23 s on 4 vCPUs (Intel Xeon)."]}}